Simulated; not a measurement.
{"material": "amorphous C₅₉H₄₁ at 1.718 g/cm³", "nominal_atomic_percent": {"C": 59.0, "H": 41.0}, "how_its_cells_were_made": "Learned potentials (NEPs) cooled 6 melts of about 141 atoms (starting temperature 4000 K) at 8.8 to 35 K/ps, at the stated density. Of several coolings of each, the amorphous one of lowest energy was annealed by the learned potential PET-MAD. The amorphous ones were 5 from NEP89. VASP, in r²SCAN+rVV10 without spin, then relaxed each glass's atoms at 0 K. Springs hindered gas molecules from forming while it was hot. The density is an input. So fast a quench leaves far more dangling bonds than a real film has, and the composition may really crystallise or unmix.", "remarks": ["Some of these results are doubtful; see the notes after them."], "cell": "Number 1 of 5. One cell's values scatter about the glass's.", "atoms_in_the_cell": {"C": 83, "H": 58}, "structure": {"method": "A learned potential's quench, last relaxed in r²SCAN+rVV10 by our DFT code.", "cubic_cell_side_angstrom": 10.066, "positions_angstrom": {"C": [[3.95, 6.87, 2.67], [1.32, 7.52, 8.7], [0.81, 8.47, 5.05], [5.72, 9.66, 2.78], [8.5, 0.6, 6.99], [7.73, 5.37, 3.81], [7.39, 6.0, 0.39], [3.29, 9.63, 4.94], [2.56, 8.51, 6.95], [0.95, 2.41, 1.98], [7.49, 6.72, 3.66], [8.97, 5.02, 4.35], [3.69, 4.39, 6.1], [9.18, 3.65, 4.61], [9.89, 7.49, 4.17], [2.62, 1.48, 0.18], [5.4, 4.83, 3.06], [7.97, 2.42, 0.03], [5.14, 6.27, 2.98], [3.05, 0.31, 0.97], [5.96, 9.23, 9.22], [6.46, 0.75, 3.24], [1.86, 3.7, 7.94], [9.99, 6.01, 4.54], [4.41, 3.83, 2.89], [7.02, 3.07, 3.59], [1.93, 9.25, 4.32], [0.54, 7.36, 7.38], [1.9, 2.54, 0.83], [2.94, 0.41, 2.43], [3.66, 1.34, 3.3], [9.36, 1.2, 8.13], [3.61, 0.99, 4.62], [1.78, 3.77, 0.24], [1.49, 7.73, 6.22], [2.29, 4.29, 6.64], [7.53, 6.46, 8.0], [1.91, 2.18, 7.84], [6.43, 2.4, 9.96], [4.69, 2.45, 3.01], [8.61, 2.49, 8.68], [7.66, 8.96, 3.78], [8.72, 5.75, 0.77], [4.78, 9.44, 7.06], [2.58, 1.4, 8.89], [6.36, 8.56, 3.24], [2.96, 5.63, 6.53], [6.03, 2.09, 3.23], [6.7, 6.51, 6.74], [0.62, 1.49, 7.36], [6.13, 2.55, 8.46], [3.37, 9.15, 0.46], [2.61, 4.18, 9.16], [2.71, 6.27, 2.13], [3.58, 9.23, 6.34], [9.6, 0.17, 9.19], [1.94, 9.62, 3.01], [0.27, 3.78, 2.02], [0.06, 2.0, 6.09], [2.17, 6.48, 5.57], [0.26, 3.25, 5.41], [6.71, 4.44, 3.48], [8.42, 7.82, 3.96], [4.76, 9.18, 8.45], [3.55, 8.83, 9.11], [7.44, 3.05, 7.84], [1.09, 5.55, 5.1], [9.02, 1.19, 5.8], [5.32, 5.94, 9.2], [7.65, 0.32, 3.8], [7.33, 9.99, 7.34], [6.25, 7.15, 3.25], [8.36, 8.89, 0.73], [8.35, 9.53, 9.62], [6.11, 9.84, 6.43], [8.26, 2.7, 4.15], [6.78, 6.16, 9.25], [0.64, 4.44, 0.74], [9.86, 5.34, 0.1], [1.21, 4.26, 5.64], [8.64, 1.26, 4.35], [2.52, 8.32, 8.32], [7.19, 9.58, 8.72]], "H": [[3.38, 4.12, 2.74], [3.04, 0.53, 8.46], [1.16, 9.29, 2.33], [2.75, 5.26, 9.15], [1.43, 2.16, 2.92], [0.82, 4.02, 8.05], [6.32, 9.1, 5.65], [9.27, 3.69, 2.16], [4.94, 5.6, 0.1], [6.0, 3.24, 0.46], [5.81, 1.61, 8.04], [2.8, 6.85, 4.75], [2.07, 7.04, 1.69], [8.04, 7.42, 8.16], [9.76, 8.06, 7.36], [3.58, 8.36, 1.17], [4.52, 4.06, 6.72], [0.22, 1.62, 1.79], [4.76, 6.84, 8.9], [4.03, 9.08, 4.3], [0.13, 9.22, 5.49], [9.38, 3.25, 8.73], [8.24, 3.34, 0.54], [8.35, 5.75, 7.89], [0.72, 7.93, 9.52], [3.59, 3.71, 9.23], [2.93, 5.53, 1.36], [3.82, 4.2, 5.04], [7.47, 4.13, 7.96], [10.01, 5.55, 9.11], [5.99, 1.49, 0.3], [4.91, 9.69, 2.08], [3.93, 7.94, 2.82], [0.67, 4.35, 2.86], [3.35, 6.11, 7.42], [5.32, 3.25, 8.28], [0.25, 7.53, 3.15], [6.72, 5.95, 1.23], [8.8, 5.64, 1.84], [0.13, 6.36, 7.25], [2.11, 5.76, 2.89], [7.53, 8.33, 1.11], [9.24, 8.93, 1.36], [0.24, 9.52, 8.77], [5.99, 0.71, 5.87], [5.78, 7.08, 6.87], [2.56, 1.99, 6.96], [8.32, 1.6, 0.65], [0.04, 0.59, 10.06], [4.11, 1.6, 5.37], [5.09, 5.19, 8.44], [6.44, 5.52, 6.38], [7.27, 7.0, 5.95], [0.98, 0.48, 7.13], [9.59, 1.07, 3.82], [1.67, 6.56, 9.07], [7.51, 2.86, 6.77], [5.88, 8.99, 0.2]]}}, "density": {"method": "It's an input.", "g_per_cm3": 1.72}, "pressure": {"method": "The static pressure at that density, in r²SCAN+rVV10 by our DFT code.", "known_error": "It was within 1.5 GPa of VASP's in 19 films. It depends on the quench, and isn't a prediction of a deposited film's stress.", "gpa": 3.0}, "thermal_conductivity": {"method": "Calculated by the harmonic theory of Allen and Feldman, in r²SCAN+rVV10 without spin, by our plane-wave PAW DFT code. That relaxed the cell's atoms again at its volume, to 0.003 eV/Å, and found its force constants by perturbation theory, at 500 eV and the k-point (¼, ¼, ¼). They were interpolated to 4×4×4 wavevectors. The long-ranged forces of the Born charges are left out in this cell, where the filled and empty levels at that k-point, which may be a defect's, lie within 0.5 eV, and the levels there are smeared by 0.05 eV. A mode's diffusivity sums its couplings to the others by the heat flux, and we gave that sum's delta function a Gaussian's standard deviation of 2.5 meV, which is four spacings of the lower half of the modes. The modes have Bose–Einstein statistics, and the structure is frozen at every temperature. Anharmonicity, the long free paths of sound waves, any electrons' heat and a film's interfaces are left out.", "known_error": "It failed its check, and can read far too low. For 17 films of silicon nitride, silicon and carbon at room temperature, it gave a median 0.7 of the measured value, and 0.4 to 1.0 for eight in ten. It told them apart no better than one constant does. Hydrogenated silicon came out at a third of the measured value, and a bulk diamond-like carbon at under a tenth. Three carbon films read 0.8 to 1.5 at room temperature, and 0.4 to 0.9 at 100 K.", "at_300_k_w_per_m_k": 0.919, "along_x_y_and_z_at_300_k_w_per_m_k": [0.77, 1.32, 0.667], "by_temperature_w_per_m_k": {"100 K": 0.338, "150 K": 0.52, "200 K": 0.677, "250 K": 0.809, "300 K": 0.919, "400 K": 1.08, "500 K": 1.2, "600 K": 1.28}}, "notes_on_the_results": {"remarks": ["1 of the 6 melts ended with crystallites or stacked layers, and is left out."]}, "run_times": ["r²SCAN+rVV10 relaxation, perturbation theory and Allen–Feldman sums in our DFT code (141 atoms): 665 s on 16 vCPUs (AMD EPYC)."]}